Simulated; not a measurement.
{"film": "amorphous In–Ga–Zn oxide (In:Ga:Zn = 3:1:1)", "defect": "one Cl in place of an O", "series": "Cl atoms in place of O in amorphous In–Ga–Zn oxide (In:Ga:Zn = 3:1:1), from site to site", "method": "Plane-wave PAW DFT in our DFT code, at the one k-point (¼, ¼, ¼) and at the film's own fixed lattice. r²SCAN found the structures, with the middle of a smooth cutoff at 330 eV in the searches and then at 540 eV. HSE06, DD-PBE0 and HISS are single points at those structures, at 510 eV. DD-PBE0 has 1/ε∞ = 0.26 of exact exchange, by the film's calculated ε∞, and HISS is a double range-separated hybrid. An even number of electrons was relaxed without spin, and then tested for a lower magnetic state in r²SCAN, but not in the hybrids. \"HSE06, relaxed\" is no single point, but has each structure converged again in HSE06. At each charge DFT relaxed starting structures about the site. Where a first round of those gave a form of the wanted sort, with an even number of electrons, a learned potential proposed more. The lowest form of that sort was taken, which needn't be the lowest in the cell. Where hops were searched, it then settled, step by step, into any lower minimum that it reaches with its charge kept, either over less than 0.2 eV or, if that minimum is no hop away, by a way no higher than its lowest hop. The film wasn't annealed about it. At +1 it's the ion Cl⁻ at the chosen O's site, or within 2.5 Å of it. At −1, r²SCAN searched for a form that traps two further electrons on metals, of which one lies within 4.2 Å of that site or of the ion. Where there is none, or the level (+1/−1) lies over the conduction edge, it's a shallow donor as far as this search shows, and any such trap is at most metastable. Its starts had the ion at or beside its site, so that form and level are for an ion that has had no time to diffuse away. Parting into a neutral vacancy and a distant ion is often lower, and is estimated apart, where both were calculated. That adds the vacancy's formation energy to that of the added ion that is its cell's lowest in r²SCAN, with no interaction or barrier. Charge 0 wasn't searched, since all three traps of one electron that we tested gave it to the band in a larger cell. A formation energy has the Fermi level at the same method's conduction edge, counts Cl from ½Cl₂ and O from ½O₂ at rest, and has Kumagai and Oba's correction for a charge's images. A level (q/q′) is the Fermi level at which those charges' lowest forms tie. Unless they say otherwise, levels are counted from the same method's conduction edge in the perfect cell, with its atoms at rest, so a positive one is in the band. The valence edge is that cell's highest filled level, and a level under it means that the holes would rather be in the band. Two charges' forms may lie at different places, and what is calculated from both then includes the energy of that move. The edges are from a 2×2×2 mesh through Γ. Electrons that spread over more than a quarter of the atoms are the band's, and give no value. Atoms' charges and spins, lengths and harmonic wavenumbers are r²SCAN's, the last with all but the defect's own atoms held. A free energy adds the ideal gases, those atoms' modes and an O₂'s spin states, less the chosen O's three modes for each O of the film that those atoms include or replace, and no other change in the film's vibrations or edges. To see whether the glass itself had relaxed, each of r²SCAN's forms was undone and relaxed, which can miss a gain. A form one hop away wasn't, and may include one. It's the end of a hop that was recorded, and others may end lower. In, Ga and Zn count as bonded to O, F or N within 2.65, 2.35 and 2.5 Å, and to Cl within 0.35 more. Two anions are bonded within 2.1 Å, or 2.3 with Cl. A metal's count of O leaves out an added O₂. Its bond to O is broken or made if it passes that length by 0.15 Å on both sides. Coordinates are in Å from the middle of the defect's anions, or from the O that has most of a lone hole, as are a form's distances to the chosen site and to other forms. The film's change leaves out any atom that is added or taken out, with its bonds.", "film's_making": "The film is modelled by 8 cubic, periodic and stoichiometric cells of 168 atoms, with no surface and no hydrogen of their own. A learned potential cooled each from a melt, at 10 K/ps from 1,900 to 700 K, at no pressure. r²SCAN relaxed the cells to zero pressure, though a cube keeps a shear stress of about 1 GPa, and aged them: it put a vacancy (neutral, and +2) or a proton at each O, or a hydride beside each metal atom, relaxed, undid that and relaxed again, and kept any form that was over 0.04 eV lower with no O–O or metal–metal bond. A wider search can still find lower ones. A sputtered or ALD film isn't made so, and its structure may differ.", "known_errors": "At 30 sites of ten such defects in three compositions, r²SCAN's search was repeated with up to twice the starts and other random shakes. Of their 55 forms, 51 kept their energy within 0.05 eV. The other four differed by 0.3 to 0.5 eV (20 to 35% of r²SCAN's mean gap), two each way, so a search can miss a lower form. The two that fell were among the five traps beside F or Cl, so the level (+1/−1) may well be too high, there by 0.15 eV. In cells four times as large, relaxed again in r²SCAN at the lower cutoff and with no new search, 55 formation energies moved by 0.13 eV, and 39 levels by 0.12 (root mean squares; both about 9% of that gap). Those of charged added O, of two holes and of two trapped electrons moved by up to 0.5. At the same structures, 16 r²SCAN levels differed in VASP by 0.04 eV, and 47 formation energies by 0.08 (root mean squares; 3 and 6% of that gap). At 15 sites this defect's formation energy at +1 was higher there, by 0.13 eV (9%) on average, for a reason that we haven't traced. From each method's conduction edge, 27 two-electron levels of added O, and of N, F or Cl in an O's place, lay on average 0.60 eV higher in r²SCAN than in the RPA with G₀W₀'s edge, and 0.42 higher in HSE06 (20 and 14% of G₀W₀'s gap). DD-PBE0's and HISS's differed from the RPA's by 2 and 4% of it (root mean squares).", "lab_check": "No energy or level of this defect in an amorphous film was compared with a measurement, so those and their trends with composition are unchecked. In crystals, the enthalpies of making ZnCl₂, GaCl₃ and InCl₃ from their metals' oxides and Cl₂, with O₂ given off, were compared with measured ones, at 298 K and with r²SCAN's harmonic modes. HSE06's were 0.06 eV off for each Cl (a root mean square; 25% of these small enthalpies), within our bar of 0.2 eV, r²SCAN's 28%, DD-PBE0's 24% and HISS's 9%. HSE06's changes between metals were off by 12% of the measured changes, within our bar of 50%. None has dispersion, which would lower these open crystals, so errors may cancel there. HSE06's gap of amorphous InGaZnO₄ is 21% under measured ones, and DD-PBE0's and HISS's are 8 to 9% over.", "cell": {"atoms": "In42 Ga14 Zn14 O98", "side_Å": 12.91, "film's_density_g/cm³": 6.27}, "site": "cell 2, site 159 (In2Zn2), an O that was chosen at random, apart from its cell's others", "that_O_in_the_perfect_film": {"its_metals_(and_how_many_O_each_has)": "Zn at 2.00 Å (4 O), Zn at 2.06 Å (4 O), In at 2.12 Å (5 O), In at 2.21 Å (6 O)", "Bader_charge_e": -1.29, "electron's_potential_energy_over_the_mean_at_O_eV": -0.01, "atoms_within_3.5_Å_of_it_xyz": "O 0.00 0.00 0.00; Zn 1.88 0.67 0.09; Zn -0.27 -1.80 -0.97; In -0.38 -0.47 2.04; In -1.26 1.17 -1.38; O -1.97 -0.85 -1.57; O 2.50 -1.19 0.47; O -2.61 1.32 0.34; O 1.46 0.24 2.71; Zn -3.03 -0.76 0.20; O -2.21 -1.37 1.87; O 1.78 2.70 0.41; O 0.01 0.78 -3.19; O 1.02 -2.15 -2.38; O 2.72 1.07 -1.68; O -0.27 3.02 -1.65"}, "cell's_gap_eV": {"r²SCAN": 1.07, "HSE06": 2.12, "DD-PBE0": 2.9, "HISS": 3.01, "HSE06, relaxed": 2.19}, "calculated_static_permittivity_in_the_correction": 13.9, "charges": [{"charge": "+1", "starting_structures": "22", "it_is": "a chloride ion", "its_anions": [{"atom": "Cl", "its_metals_(and_how_many_O_each_has)": "Zn at 2.40 Å (3 O), In at 2.55 Å (4 O), Zn at 2.56 Å (3 O), In at 2.60 Å (5 O)", "Bader_charge_e": -0.65}], "from_the_chosen_site_Å": 0.13, "film's_change": {"furthest_move": "Zn by 0.54 Å", "move_over_0.5_Å": "1 Zn"}, "atoms_within_3.5_Å_xyz": "Cl 0.00 0.00 0.00; Zn 2.25 0.80 0.20; In -0.54 -0.65 2.40; Zn -0.57 -2.13 -1.30; In -1.59 1.19 -1.67; O 2.54 -1.06 0.58; O -2.10 -0.91 -1.66; O -2.73 1.27 0.21; O 1.32 0.15 2.82; Zn -3.13 -0.80 0.18; O 1.79 2.71 0.37; O -2.32 -1.45 1.84; O -0.13 0.73 -3.24; O 2.67 1.05 -1.73; O 0.91 -2.22 -2.45; O -0.42 2.96 -1.72", "its_own_atoms'_wavenumbers_cm⁻¹": [298, 232, 151], "formation_energy_eV": {"r²SCAN": 1.25, "HSE06": 1.47, "DD-PBE0": 1.8, "HISS": 1.84, "HSE06, relaxed": 1.52}, "of_which_the_images'_correction_in_r²SCAN_eV": 0.09, "to_add_for_a_free_energy_eV": {"against": "1 bar of Cl₂ and 0.2 bar of O₂", "100 °C": -0.03, "250 °C": -0.05}}, {"charge": "−1", "starting_structures": "31, of which 31 shared their charge with a band, or had no bond to hold it", "no_form": "r²SCAN found none here, and the hybrids weren't tried."}], "levels_from_the_conduction_edge_eV": "None was found: in r²SCAN no form kept further electrons at the defect, so there it's probably a shallow donor.", "formation_energy_of_this_site's_bare_vacancy,_before_any_settling_elsewhere,_by_charge_eV": {"+2": {"r²SCAN": 3.2, "HSE06": 3.37, "DD-PBE0": 4.07, "HISS": 4.51, "HSE06, relaxed": 3.45}, "0": {"r²SCAN": 4.0, "HSE06": 3.78, "DD-PBE0": 3.83, "HISS": 4.33, "HSE06, relaxed": 3.72}}, "energy_of_filling_it_from_½Cl₂,_with_electrons_at_the_conduction_edge_eV": {"from charge 0 to +1": {"r²SCAN": -2.75, "HSE06": -2.31, "DD-PBE0": -2.03, "HISS": -2.49, "HSE06, relaxed": -2.2}, "from charge +2 to +1": {"r²SCAN": -1.96, "HSE06": -1.89, "DD-PBE0": -2.28, "HISS": -2.67, "HSE06, relaxed": -1.93}}, "if_it_parts_into_that_vacancy_and_a_distant_ion": {"added_ions_compared_in_this_cell": 1, "formation_energy_of_the_lowest_at_−1_eV": {"r²SCAN": -0.54, "HSE06": -0.67, "DD-PBE0": -1.07, "HISS": -1.68, "HSE06, relaxed": -0.7}, "its_sum_with_the_neutral_vacancy's_eV": {"r²SCAN": 3.46, "HSE06": 3.12, "DD-PBE0": 2.76, "HISS": 2.65, "HSE06, relaxed": 3.02}, "level_(+1/−1)_with_that_sum,_from_the_conduction_edge_eV": {"r²SCAN": 1.11, "HSE06": 0.82, "DD-PBE0": 0.48, "HISS": 0.4, "HSE06, relaxed": 0.75}}, "note_on_the_runs": "A run of rough relaxations has up to four, with the time of all and the steps of the longest.", "run_times": ["rough r²SCAN relaxations of a search, in our DFT code, 17 runs (168 atoms): 94 to 833 s each on 4 vCPUs (AMD EPYC, Intel Xeon).", "relaxations with a learned potential, and not DFT (168 atoms): 5 s on one shared H100.", "r²SCAN relaxation and single point, in our DFT code (168 atoms): 155 s on 8 vCPUs (AMD EPYC).", "single points in HSE06, DD-PBE0, HISS, with the search for lower states, in our DFT code (168 atoms): 49 s on one H100.", "HSE06 relaxation and single point, in our DFT code (168 atoms): 24 s on one H100.", "r²SCAN force constants by finite differences, in our DFT code, 2 runs (168 atoms): 157 to 233 s each on 8 vCPUs (AMD EPYC).", "the molecule Cl₂ in each method, with its modes, in our DFT code (2 atoms): 277 s on 8 vCPUs (Intel Xeon).", "the molecule O₂ in each method, in our DFT code (2 atoms): 46 s on one H200.", "r²SCAN relaxation and single point, in our DFT code (168 atoms): 20 s on one H200.", "single points in HSE06, DD-PBE0, HISS, with the search for lower states, in our DFT code (168 atoms): 60 s on one H200.", "HSE06 relaxation and single point, in our DFT code (168 atoms): 28 s on one H200.", "single points in r²SCAN, HSE06, DD-PBE0, HISS, with the search for lower states, in our DFT code (168 atoms): 138 s on one H200.", "single points in HSE06, with the search for lower states, in our DFT code (168 atoms): 41 s on one H200."]}